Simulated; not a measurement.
{"material": "NaNbO₃/SrTiO₃ on SrTiO₃(001)", "family": "junctions of perovskite oxides", "design": {"substrate": "SrTiO3", "face": "001", "first": "NaNbO3", "second": "SrTiO3"}, "junction": "NaNbO₃/SrTiO₃ on SrTiO₃(001)", "structure": "perovskite", "substrate": "SrTiO₃", "face": "(001)", "method": {"program": "dft", "version": "0.2.0 for most permittivities and relaxations of superlattices", "settings": "PAW at 520 eV. Each layer is relaxed in r²SCAN as a strained bulk crystal. Its band edges are those of a dielectric-dependent hybrid, which is PBE0 with its share of exact exchange set once to the inverse of the layer's electronic permittivity in r²SCAN. r²SCAN adds the shifts from a finer k-mesh and from spin–orbit coupling. The potentials at the atoms of an r²SCAN superlattice line up the two layers, whose middles are held while the interfaces relax, and the barriers are the mean of its two interfaces'."}, "check_against_measurements": {"summary": "The barrier for holes was compared with five measured junctions (Schafranek et al., 2011; Treske et al., 2015; Baniecki et al., 2017; Kim et al., 2019; Hoffmann et al., 2026), which are too few for a verdict. Two of the five are photoemission values that their authors think 0.3 and 0.4 eV too small, and two more junctions were left out since laboratories disagree. Its mean error was 0.58 eV in a value, more than the measured values' mean size of 0.34 eV, and 0.43 eV in a change between two junctions, which beats predicting no change (0.73 eV) only through one of the five. Two barriers calculated as 1.1 eV were measured as 0.16 and 0.30 eV, and one calculated as −0.54 eV as 0.15 eV. HSE06, which hadn't been chosen beforehand, did better on the same five, with 0.37 eV in a value and 0.16 eV in a change. The barrier for electrons did worse than predicting no change, with a mean error of 1.2 eV on six junctions, whose values were derived from valence offsets and gaps, or from tunnelling fits that their authors call underestimates (Kim et al., 2017 and 2019; Cho et al., 2021). Alloys and the gaps are unchecked.", "properties": {"barrier for holes": {"bar": "missed, with too few cases, an error in a change of 0.43 eV, against a bar of 0.35 and 0.73 for predicting no change, and an error in a value of 0.58 eV, against a bar of 0.17", "least_change_taken_as_resolved": "0.75 eV"}}, "failed": {"barrier for electrons": "an error in a change of 0.83 eV, against a bar of 0.13 and 0.27 for predicting no change"}}, "warnings": "An alloy is one small ordered cell, the interfaces are undoped, and the atoms don't vibrate. Whether a layer could be grown, or would relax its strain, separate or take another structure, is untested. Each bulk layer keeps a centre of inversion, so a ferroelectric is calculated unpolarised. The superlattice's free planes can polarise. In five junctions with a titanate, barring their moves in the plane changed the r²SCAN line-up by up to 0.05 eV. Relaxed in the DFT code's r²SCAN, eleven alloys' lattice constants lay from 0.1% below to 0.8% above the interpolated ones, so an alloy's strains can be out by that much. Two B cations in equal amounts are in rock-salt order, whose gap may be far from a random alloy's. The layers share an AO plane at one interface and a BO₂ plane at the other, and the barriers are the mean of the two. Those planes leave no charge even where the cations' valences differ, so any electron gas is left out.", "definitions": "The barrier for electrons is the second layer's conduction edge less the first's, and that for holes is the first's valence edge less the second's. Of the four methods, the last is the result, and the only one that the check against measurements speaks of. The substrate only sets the lattice in the plane. Strain is positive under tension, against a lattice that in an alloy is interpolated linearly between calculated ones.", "barriers_from_the_first_layer_into_the_second_eV": {"r²SCAN": {"electrons": 0.197, "holes": -0.336}, "HSE06": {"electrons": 0.372, "holes": -0.344}, "dielectric-dependent hybrid": {"electrons": 0.305, "holes": -0.344}, "that hybrid with spin–orbit coupling": {"electrons": 0.312, "holes": -0.346}}, "calculated_alignment": "staggered (type II)", "layers": [{"material": "NaNbO₃", "is_an_ordered_model_of_an_alloy": false, "strains_along_the_cell_vectors_in_the_plane_percent": [0.58, 0.58], "principal_strains_in_the_plane_percent": [0.58, 0.58], "strain_along_the_growth_percent": -0.08, "mean_bonds_A": {"Nb–O": 1.987}, "mean_B_O_B_angles_degrees": {"in the plane": 157.9, "across the plane": 157.0}, "electronic_permittivity_r2scan": 5.57, "share_of_exact_exchange": 0.179, "orbitals_of_the_edges_r2scan": {"valence": {"O 2p": 0.995}, "conduction": {"O 2p": 0.017, "Nb 4d": 0.983}}, "gap_eV": {"r²SCAN": 2.445, "HSE06": 3.356, "dielectric-dependent hybrid": 3.496, "that hybrid with spin–orbit coupling": 3.481}, "structure_before_relaxing_A": {"symbols": ["O", "O", "O", "O", "O", "O", "O", "O", "O", "O", "O", "O", "Nb", "Nb", "Nb", "Nb", "Na", "Na", "Na", "Na"], "cell": [[5.524, 0.0, 0.0], [0.0, 5.524, 0.0], [0.0, 0.0, 7.739973]], "positions": [[1.2429, 1.5191, -0.193496], [4.0049, 1.2429, 0.193496], [1.5191, 4.2811, -0.193496], [4.2811, 4.0049, 0.193496], [0.276205, 0.0, 1.934993], [2.485795, 2.762, 1.934993], [1.2429, 1.5191, 4.063482], [4.0049, 1.2429, 3.67649], [1.5191, 4.2811, 4.063482], [4.2811, 4.0049, 3.67649], [-0.276205, 0.0, 5.804979], [3.038205, 2.762, 5.804979], [0.0, 0.0, 0.0], [2.762, 2.762, 0.0], [0.0, 0.0, 3.869986], [2.762, 2.762, 3.869986], [2.762, 0.0, 1.934993], [0.0, 2.762, 1.934993], [2.762, 0.0, 5.804979], [0.0, 2.762, 5.804979]]}, "structure_after_relaxing_A": {"symbols": ["O", "O", "O", "O", "O", "O", "O", "O", "O", "O", "O", "O", "Nb", "Nb", "Nb", "Nb", "Na", "Na", "Na", "Na"], "cell": [[5.524, 0.0, 0.0], [0.0, 5.524, 0.0], [0.0, 0.0, 7.760897]], "positions": [[1.195829, 1.563881, 7.481684], [3.957829, 1.198119, 0.279214], [1.566171, 4.325881, 7.481684], [4.328171, 3.960119, 0.279214], [0.389009, 0.071284, 1.940224], [2.372991, 2.833284, 1.940224], [1.195829, 1.563881, 4.159662], [3.957829, 1.198119, 3.601235], [1.566171, 4.325881, 4.159662], [4.328171, 3.960119, 3.601235], [5.134991, -0.071284, 5.820673], [3.151009, 2.690716, 5.820673], [0.0, 0.0, 0.0], [2.762, 2.762, 0.0], [0.0, 0.0, 3.880449], [2.762, 2.762, 3.880449], [2.787286, -0.127807, 1.940224], [-0.025286, 2.634193, 1.940224], [2.736714, 0.127807, 5.820673], [0.025286, 2.889807, 5.820673]]}}, {"material": "SrTiO₃", "is_an_ordered_model_of_an_alloy": false, "strains_along_the_cell_vectors_in_the_plane_percent": [0.0, 0.0], "principal_strains_in_the_plane_percent": [0.0, 0.0], "strain_along_the_growth_percent": -0.07, "mean_bonds_A": {"Ti–O": 1.955}, "mean_B_O_B_angles_degrees": {"in the plane": 174.8, "across the plane": 172.7}, "electronic_permittivity_r2scan": 5.65, "share_of_exact_exchange": 0.177, "orbitals_of_the_edges_r2scan": {"valence": {"O 2p": 0.995, "Ti 3d": 0.005}, "conduction": {"Ti 3d": 1.0}}, "gap_eV": {"r²SCAN": 2.306, "HSE06": 3.384, "dielectric-dependent hybrid": 3.457, "that hybrid with spin–orbit coupling": 3.447}, "structure_before_relaxing_A": {"symbols": ["O", "O", "O", "O", "O", "O", "O", "O", "O", "O", "O", "O", "Ti", "Ti", "Ti", "Ti", "Sr", "Sr", "Sr", "Sr"], "cell": [[5.524, 0.0, 0.0], [0.0, 5.524, 0.0], [0.0, 0.0, 7.812]], "positions": [[1.2429, 1.5191, -0.195303], [4.0049, 1.2429, 0.195303], [1.5191, 4.2811, -0.195303], [4.2811, 4.0049, 0.195303], [0.276196, 0.0, 1.953], [2.485804, 2.762, 1.953], [1.2429, 1.5191, 4.101303], [4.0049, 1.2429, 3.710697], [1.5191, 4.2811, 4.101303], [4.2811, 4.0049, 3.710697], [-0.276196, 0.0, 5.859], [3.038196, 2.762, 5.859], [0.0, 0.0, 0.0], [2.762, 2.762, 0.0], [0.0, 0.0, 3.906], [2.762, 2.762, 3.906], [2.762, 0.0, 1.953], [0.0, 2.762, 1.953], [2.762, 0.0, 5.859], [0.0, 2.762, 5.859]]}, "structure_after_relaxing_A": {"symbols": ["O", "O", "O", "O", "O", "O", "O", "O", "O", "O", "O", "O", "Ti", "Ti", "Ti", "Ti", "Sr", "Sr", "Sr", "Sr"], "cell": [[5.524, 0.0, 0.0], [0.0, 5.524, 0.0], [0.0, 0.0, 7.806598]], "positions": [[1.380011, 1.382032, 7.718395], [4.142011, 1.379968, 0.088204], [1.381989, 4.144032, 7.718395], [4.143989, 4.141968, 0.088204], [0.123908, 0.000296, 1.95165], [2.638092, 2.762296, 1.95165], [1.380011, 1.382032, 3.991503], [4.142011, 1.379968, 3.815095], [1.381989, 4.144032, 3.991503], [4.143989, 4.141968, 3.815095], [5.400092, -0.000296, 5.854949], [2.885908, 2.761704, 5.854949], [0.0, -0.0, -0.0], [2.762, 2.762, -0.0], [0.0, -0.0, 3.903299], [2.762, 2.762, 3.903299], [2.764419, -0.000317, 1.95165], [-0.002419, 2.761683, 1.95165], [2.759581, 0.000317, 5.854949], [0.002419, 2.762317, 5.854949]]}}], "superlattice": {"thicknesses_A": {"NaNbO₃": 21.3, "SrTiO₃": 25.4}, "atoms_held": [1, 3, 6, 8, 11, 14, 17, 20, 23, 26, 29, 31, 34, 36, 39, 42, 45, 48, 51, 53, 56, 59, 63, 66, 70, 73, 76, 79, 82, 85, 89, 92, 95, 98, 102, 105, 108, 111, 115, 118], "structure_before_relaxing_A": {"symbols": ["O", "O", "O", "O", "O", "O", "O", "O", "O", "O", "O", "O", "O", "O", "O", "O", "O", "O", "O", "O", "O", "O", "O", "O", "O", "O", "O", "O", "O", "O", "O", "O", "O", "Nb", "Nb", "Nb", "Nb", "Nb", "Nb", "Nb", "Nb", "Nb", "Nb", "Nb", "Na", "Na", "Na", "Na", "Na", "Na", "Na", "Na", "Na", "Na", "Na", "O", "O", "O", "O", "O", "O", "O", "O", "O", "O", "O", "O", "O", "O", "O", "O", "O", "O", "O", "O", "O", "O", "O", "O", "O", "O", "O", "O", "O", "O", "O", "O", "O", "O", "O", "O", "O", "O", "O", "Ti", "Ti", "Ti", "Ti", "Ti", "Ti", "Ti", "Ti", "Ti", "Ti", "Ti", "Ti", "Ti", "Sr", "Sr", "Sr", "Sr", "Sr", "Sr", "Sr", "Sr", "Sr", "Sr", "Sr", "Sr", "Sr"], "cell": [[5.524, 0.0, 0.0], [0.0, 5.524, 0.0], [0.0, 0.0, 46.71391]], "positions": [[1.195829, 1.563881, 46.434697], [1.195829, 1.563881, 7.481684], [1.195829, 1.563881, 15.242581], [3.957829, 1.198119, 8.040111], [3.957829, 1.198119, 15.801008], [1.566171, 4.325881, 46.434697], [1.566171, 4.325881, 7.481684], [1.566171, 4.325881, 15.242581], [4.328171, 3.960119, 8.040111], [4.328171, 3.960119, 15.801008], [0.389009, 0.071284, 1.940224], [0.389009, 0.071284, 9.701121], [0.389009, 0.071284, 17.462018], [2.372991, 2.833284, 1.940224], [2.372991, 2.833284, 9.701121], [2.372991, 2.833284, 17.462018], [1.195829, 1.563881, 4.159662], [1.195829, 1.563881, 11.920559], [1.195829, 1.563881, 19.681456], [3.957829, 1.198119, 3.601235], [3.957829, 1.198119, 11.362132], [3.957829, 1.198119, 19.123029], [1.566171, 4.325881, 4.159662], [1.566171, 4.325881, 11.920559], [1.566171, 4.325881, 19.681456], [4.328171, 3.960119, 3.601235], [4.328171, 3.960119, 11.362132], [4.328171, 3.960119, 19.123029], [5.134991, 5.452716, 5.820673], [5.134991, 5.452716, 13.58157], [3.151009, 2.690716, 5.820673], [3.151009, 2.690716, 13.58157], [3.151009, 2.690716, 21.342467], [0.0, 0.0, -0.0], [0.0, 0.0, 7.760897], [0.0, 0.0, 15.521794], [2.762, 2.762, 7.760897], [2.762, 2.762, 15.521794], [0.0, 0.0, 3.880449], [0.0, 0.0, 11.641346], [0.0, 0.0, 19.402243], [2.762, 2.762, 3.880449], [2.762, 2.762, 11.641346], [2.762, 2.762, 19.402243], [2.787286, 5.396193, 1.940224], [2.787286, 5.396193, 9.701121], [2.787286, 5.396193, 17.462018], [5.498714, 2.634193, 1.940224], [5.498714, 2.634193, 9.701121], [5.498714, 2.634193, 17.462018], [2.736714, 0.127807, 5.820673], [2.736714, 0.127807, 13.58157], [0.025286, 2.889807, 5.820673], [0.025286, 2.889807, 13.58157], [0.025286, 2.889807, 21.342467], [1.380011, 1.382032, 23.205913], [1.380011, 1.382032, 31.012511], [1.380011, 1.382032, 38.819109], [4.142011, 1.379968, 23.38232], [4.142011, 1.379968, 31.188918], [4.142011, 1.379968, 38.995516], [4.142011, 1.379968, 0.088204], [1.381989, 4.144032, 23.205913], [1.381989, 4.144032, 31.012511], [1.381989, 4.144032, 38.819109], [4.143989, 4.141968, 23.38232], [4.143989, 4.141968, 31.188918], [4.143989, 4.141968, 38.995516], [4.143989, 4.141968, 0.088204], [0.123908, 0.000296, 25.245766], [0.123908, 0.000296, 33.052364], [0.123908, 0.000296, 40.858962], [2.638092, 2.762296, 25.245766], [2.638092, 2.762296, 33.052364], [2.638092, 2.762296, 40.858962], [1.380011, 1.382032, 27.285619], [1.380011, 1.382032, 35.092217], [1.380011, 1.382032, 42.898815], [4.142011, 1.379968, 27.109211], [4.142011, 1.379968, 34.915809], [4.142011, 1.379968, 42.722407], [1.381989, 4.144032, 27.285619], [1.381989, 4.144032, 35.092217], [1.381989, 4.144032, 42.898815], [4.143989, 4.141968, 27.109211], [4.143989, 4.141968, 34.915809], [4.143989, 4.141968, 42.722407], [5.400092, 5.523704, 21.342467], [5.400092, 5.523704, 29.149065], [5.400092, 5.523704, 36.955663], [5.400092, 5.523704, 44.762261], [2.885908, 2.761704, 29.149065], [2.885908, 2.761704, 36.955663], [2.885908, 2.761704, 44.762261], [0.0, 0.0, 23.294116], [0.0, 0.0, 31.100714], [0.0, 0.0, 38.907312], [2.762, 2.762, 23.294116], [2.762, 2.762, 31.100714], [2.762, 2.762, 38.907312], [2.762, 2.762, -0.0], [0.0, 0.0, 27.197415], [0.0, 0.0, 35.004013], [0.0, 0.0, 42.810611], [2.762, 2.762, 27.197415], [2.762, 2.762, 35.004013], [2.762, 2.762, 42.810611], [2.764419, 5.523683, 25.245766], [2.764419, 5.523683, 33.052364], [2.764419, 5.523683, 40.858962], [5.521581, 2.761683, 25.245766], [5.521581, 2.761683, 33.052364], [5.521581, 2.761683, 40.858962], [2.759581, 0.000317, 21.342467], [2.759581, 0.000317, 29.149065], [2.759581, 0.000317, 36.955663], [2.759581, 0.000317, 44.762261], [0.002419, 2.762317, 29.149065], [0.002419, 2.762317, 36.955663], [0.002419, 2.762317, 44.762261]]}, "structure_after_relaxing_A": {"symbols": ["O", "O", "O", "O", "O", "O", "O", "O", "O", "O", "O", "O", "O", "O", "O", "O", "O", "O", "O", "O", "O", "O", "O", "O", "O", "O", "O", "O", "O", "O", "O", "O", "O", "Nb", "Nb", "Nb", "Nb", "Nb", "Nb", "Nb", "Nb", "Nb", "Nb", "Nb", "Na", "Na", "Na", "Na", "Na", "Na", "Na", "Na", "Na", "Na", "Na", "O", "O", "O", "O", "O", "O", "O", "O", "O", "O", "O", "O", "O", "O", "O", "O", "O", "O", "O", "O", "O", "O", "O", "O", "O", "O", "O", "O", "O", "O", "O", "O", "O", "O", "O", "O", "O", "O", "O", "Ti", "Ti", "Ti", "Ti", "Ti", "Ti", "Ti", "Ti", "Ti", "Ti", "Ti", "Ti", "Ti", "Sr", "Sr", "Sr", "Sr", "Sr", "Sr", "Sr", "Sr", "Sr", "Sr", "Sr", "Sr", "Sr"], "cell": [[5.524, 0.0, 0.0], [0.0, 5.524, 0.0], [0.0, 0.0, 46.71391]], "positions": [[1.521828, 1.308836, 46.497861], [1.195829, 1.563881, 7.481684], [1.140796, 1.602868, 15.229025], [3.957829, 1.198119, 8.040111], [3.883802, 1.133603, 15.774801], [1.293162, 4.061259, 46.491111], [1.566171, 4.325881, 7.481684], [1.574269, 4.353079, 15.270447], [4.328171, 3.960119, 8.040111], [4.348366, 3.913729, 15.803175], [0.346774, -0.005817, 1.960997], [0.389009, 0.071284, 9.701121], [0.324404, 0.148156, 17.452848], [2.44467, 2.770226, 1.940155], [2.372991, 2.833284, 9.701121], [2.39343, 2.810005, 17.457754], [1.143148, 1.584314, 4.149471], [1.195829, 1.563881, 11.920559], [1.139181, 1.634394, 19.68227], [3.901223, 1.124088, 3.630465], [3.957829, 1.198119, 11.362132], [3.883051, 1.135906, 19.238721], [1.611564, 4.347977, 4.155235], [1.566171, 4.325881, 11.920559], [1.660069, 4.423984, 19.537171], [4.387169, 3.890805, 3.638428], [4.328171, 3.960119, 11.362132], [4.382403, 3.924653, 19.132775], [5.132571, 5.420603, 5.826615], [5.134991, 5.452716, 13.58157], [3.136912, 2.659086, 5.822509], [3.151009, 2.690716, 13.58157], [3.019216, 2.80206, 21.335168], [-0.055868, 0.020778, 0.067052], [0.0, 0.0, 7.760897], [0.123805, 0.022477, 15.490604], [2.762, 2.762, 7.760897], [2.894536, 2.725674, 15.546207], [-0.045096, 0.149608, 3.915241], [0.0, 0.0, 11.641346], [0.005755, -0.125158, 19.392303], [2.79393, 2.915823, 3.872434], [2.762, 2.762, 11.641346], [2.70833, 2.652903, 19.411974], [2.706501, 5.60522, 1.8695], [2.787286, 5.396193, 9.701121], [2.814037, 5.32032, 17.460934], [5.536244, 2.836524, 1.877291], [5.498714, 2.634193, 9.701121], [5.551844, 2.593256, 17.458653], [2.719473, 0.202495, 5.823052], [2.736714, 0.127807, 13.58157], [0.034721, 2.959222, 5.823033], [0.025286, 2.889807, 13.58157], [-0.038945, 2.776157, 21.567998], [1.395664, 1.3287, 23.182001], [1.380011, 1.382032, 31.012511], [1.361989, 1.405888, 38.807399], [4.147729, 1.357033, 23.417985], [4.142011, 1.379968, 31.188918], [4.126331, 1.37088, 39.000447], [4.290657, 1.562721, 0.144384], [1.366769, 4.097983, 23.218221], [1.381989, 4.144032, 31.012511], [1.395982, 4.170537, 38.8076], [4.096475, 4.154098, 23.478058], [4.143989, 4.141968, 31.188918], [4.161932, 4.136801, 39.00077], [4.019978, 4.30337, 0.145444], [0.156097, -0.001981, 25.255966], [0.123908, 0.000296, 33.052364], [0.150527, 0.018905, 40.854424], [2.609292, 2.712043, 25.25767], [2.638092, 2.762296, 33.052364], [2.616791, 2.779419, 40.850457], [1.404834, 1.340748, 27.320927], [1.380011, 1.382032, 35.092217], [1.384809, 1.403645, 42.918955], [4.168228, 1.380379, 27.114441], [4.142011, 1.379968, 34.915809], [4.146654, 1.402957, 42.679255], [1.367476, 4.104902, 27.296765], [1.381989, 4.144032, 35.092217], [1.37773, 4.167927, 42.915298], [4.127771, 4.140621, 27.096017], [4.143989, 4.141968, 34.915809], [4.148938, 4.169219, 42.680216], [5.322189, 5.4256, 21.333597], [5.393016, 5.507488, 29.1531], [5.400092, 5.523704, 36.955663], [5.335464, 5.562085, 44.755267], [2.895658, 2.75944, 29.152946], [2.885908, 2.761704, 36.955663], [2.961367, 2.797467, 44.748095], [-0.001653, 0.070939, 23.322632], [0.0, 0.0, 31.100714], [0.001895, -0.017342, 38.893148], [2.757683, 2.837578, 23.325106], [2.762, 2.762, 31.100714], [2.758613, 2.744296, 38.917647], [2.677919, 2.76433, 0.056032], [-0.004832, 0.054384, 27.206703], [0.0, 0.0, 35.004013], [-0.015929, -0.046075, 42.774814], [2.750131, 2.812538, 27.206981], [2.762, 2.762, 35.004013], [2.757801, 2.71258, 42.835071], [2.76104, 5.571304, 25.273025], [2.764419, 5.523683, 33.052364], [2.761079, 5.501107, 40.844202], [5.513197, 2.810412, 25.236522], [5.521581, 2.761683, 33.052364], [5.51984, 2.739177, 40.844062], [2.769596, 0.012715, 21.500062], [2.759876, 0.012855, 29.160265], [2.759581, 0.000317, 36.955663], [2.736324, -0.044937, 44.717799], [-0.002278, 2.777017, 29.154313], [0.002419, 2.762317, 36.955663], [-0.013584, 2.732267, 44.722731]]}}, "run_times": ["r²SCAN relaxation of a strained layer in the DFT code, 2 runs (20 atoms): 51 to 98 s each on 16 vCPUs (Intel Xeon).", "r²SCAN bands and permittivity of a strained layer in the DFT code (20 atoms): 47 s on 16 vCPUs (AMD EPYC).", "r²SCAN, HSE06, dielectric-dependent hybrid and spin–orbit levels of a strained layer in the DFT code, 2 runs (20 atoms): 81 to 86 s each on 16 vCPUs (AMD EPYC).", "r²SCAN relaxation of a strained layer in the DFT code, 2 runs (20 atoms): 23 to 38 s each on 16 vCPUs (AMD EPYC).", "r²SCAN bands and permittivity of a strained layer in the DFT code (20 atoms): 263 s on 16 vCPUs (AMD EPYC).", "r²SCAN relaxation of the superlattice (120 atoms): 515 s on 16 vCPUs (Intel Xeon)."]}